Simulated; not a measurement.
{"formula": "Sr2AlGeP", "space_group": "P2_1/m", "property": "point defect", "of": {"defect": "Li on Sr's site", "site": ["Sr", "2e", 0.176, 0.25, 0.4004]}, "method": {"name": "DD-RSH-CAM supercell at one k-point, with the atoms held where r²SCAN+rVV10 left them after a search in PBEsol, and corrected for its size", "program": "VASP 6.6.1, with our DFT code for the band gap and the permittivities, and pydefect 0.10.1 for the correction", "known_error": "Four deep acceptors' levels were 0.4 to 1.2 eV deeper than measured."}, "notes": ["Charges from +1 to −1 were calculated, in a supercell of 50 atoms whose images lie 10.9 Å apart. There, at one mean-value k-point, away from Γ, VASP relaxed eleven defect structures with PBEsol, and then, with r²SCAN+rVV10, the best at each charge that the defect held. A relaxation stops, often at its first step in the second functional, once it is predicted to gain under 4 meV more in the first or 8 meV in the second, and that gain is counted. One that runs out of steps may have up to 50 meV left. The size correction (after Kumagai and Oba) uses a static permittivity of 17 to 22 by axis. Of two sites it is on the one that is lowest at a charge of −1, by 0.03 eV in PBEsol. Its other charges were started only there, and on another site its levels may differ.", "Only the nearest neighbours are listed, so longer bonds may be left out.", "A shallow level's depth isn't the hybrid's own, since the model takes its mass and permittivity from the study in r²SCAN."], "caution": "Some of these results are doubtful; see the notes after them.", "values": {"host_band_gap_eV": 0.67, "stable_charges": [0, -1], "transition_levels": [{"charges": "0/-1", "above_valence_band_eV": 0.0, "below_conduction_band_eV": 0.67, "kind": "shallow acceptor"}]}, "structure": {"cell": {"a": 7.521, "b": 4.246, "c": 9.296, "beta": 107.16}, "sites": [["Sr", "2e", 0.176, 0.25, 0.4004], ["Sr", "2e", 0.2295, 0.25, 0.9625], ["Al", "2e", 0.5078, 0.25, 0.7311], ["Ge", "2e", 0.6812, 0.25, 0.3031], ["P", "2e", 0.8235, 0.25, 0.8238]], "relaxed_in": "r²SCAN+rVV10", "starting_structure": "a calculated one from the Alexandria database"}, "ground_state": {"method": "r²SCAN+rVV10", "program": "our DFT code", "energy_above_hull_meV_per_atom": 47, "magnetic_order": "none"}, "notes_on_the_results": {"notes": ["VASP then ran DD-RSH-CAM on three of the defect's structures and on the perfect cell, with the atoms held. Those are the states that were stable in r²SCAN or might become so, and the hybrid hasn't tested any other charge. The valence-band top is the perfect cell's highest level, moved by r²SCAN's step from its k-point to the true top, and the gap of 0.7 eV is DD-RSH-CAM's by our DFT code. DD-RSH-CAM's share of exact exchange falls from 100% at short range to 8% at long range, which is the inverse of the crystal's electronic permittivity, and is half way between at 0.4 Å.", "As the Fermi level rises through the gap, the defect's charge goes from 0 to −1. (0/−1) is shallow: no deeper state of its hole was found, and a hydrogen-like model with a calculated band mass of 0.25 free-electron masses binds it by under 0.01 eV. No positive state was found to be stable in the gap (though the crossing (+1/−1) lies only 0.09 eV inside the valence band).", "Counting from the valence-band top, the study from r²SCAN+rVV10's energies, in HSE06's gap of 0.7 eV, has (0/−1) shallow, under 0.01 eV from the valence-band top by a hydrogen-like model.", "At a charge of −1, it has 2 P at 2.55 Å and 1 Al at 3.50 Å, where Sr had 2 P at 2.98 Å, 1 Al at 3.34 Å and 3 Ge at 3.39 to 3.56 Å (of which 3 Ge are now 3.80 to 3.94 Å away), and lies 0.6 Å off the site.", "In DD-RSH-CAM some of the charge is in a band at a charge of 0, so that state is left out.", "These further numbers aren't settled. A state at a charge of 0 isn't counted, since some of the charge is in a band. If it is counted, then by DD-RSH-CAM's own states, at +1, 0 and −1, (0/−1) lies 0.13 eV inside the valence band. The energy of so spread a hole depends on the cell. At its one k-point, the perfect crystal's highest filled level lies 0.41 eV below the valence-band top, and the hole gains up to 0.14 eV by exchange with itself.", "The remaining notes are on the crystal's structure and ground state.", "In r²SCAN+rVV10, a gap as narrow as this crystal's is often half the real one, or less."]}, "run_times": {"this_property": ["Our DFT code, r²SCAN DFPT permittivity and Born charges with their ground state (10 atoms, 84 k-points, 360-point k-mesh for the density and further k-points of its own for the field's response): 1.8 min on 16 vCPUs (AMD EPYC).", "Our DFT code, RPA@r²SCAN dielectric matrix at one q-point with its ground state (10 atoms, 2 k-points, 1,183 empty bands, 150 eV screening cutoff): 32 s on 16 vCPUs (Intel Xeon).", "Our DFT code, DD-RSH-CAM single point (10 atoms, 48 k-points): 79 s on 16 vCPUs (Intel Xeon).", "Our DFT code, DD-RSH-CAM's screened stand-in single point with band energies (10 atoms, 48 k-points, bands at 4 k-points): 5.2 min on 16 vCPUs (Intel Xeon).", "Our DFT code, r²SCAN single point, 2 runs (10 atoms): 9 s (36 k-points) and 24 s (144 k-points) on 4 vCPUs (AMD EPYC).", "Our DFT code, r²SCAN single point with band energies (10 atoms, 84 k-points, bands at 142 k-points): 16 s on 16 vCPUs (AMD EPYC).", "Our DFT code, r²SCAN single point with band energies, 3 runs (10 atoms, 84 k-points): from 18 s to 19 s (both of those: bands at 30 k-points) on 4 vCPUs (AMD EPYC), summing to 55 s.", "Our DFT code, HSE06 single point with band energies (10 atoms, 48 k-points, bands at 4 k-points): 1.9 min on 16 vCPUs (Intel Xeon).", "Our DFT code, r²SCAN single point with band energies (10 atoms, 72 k-points, bands at 4 k-points): 12 s on 4 vCPUs (Intel Xeon).", "Our DFT code, r²SCAN DFPT Γ-point phonons, permittivity and Born charges with their ground state (10 atoms, 84 k-points, 360-point k-mesh for the density and further k-points of its own for the field's response): 4.4 min on 16 vCPUs (Intel Xeon).", "pydefect, finite-size charge corrections, 15 runs: 1 to 3 s each on 4 vCPUs, summing to 34 s.", "Its runs, timed or not, include those on the perfect crystal, and the semilocal search for the defect's structures."]}}